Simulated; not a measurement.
{"formula": "SnS2", "space_group": "Fd-3m", "property": "relaxed structure and formation energy", "method": {"name": "r²SCAN", "program": "our DFT code", "known_error": "On compounds other than oxides and halides in our tests, it missed measured formation enthalpies by 0.06 eV per atom and volumes by 1.6% on average. Its competing phases and elements may have used any of our builds. Put on one zero, their energies agreed within 0.13 meV per atom in nine of ten, but about one magnetic run in fifty ended in another state."}, "notes": ["A learned potential took the relaxation's first steps, and DFT finished it. No distortion of lower symmetry was looked for, except any that an order of spins or orbitals brings, so the crystal may be unstable against one.", "The values with spin–orbit coupling rest on a further run, with no atom moved. All the others leave it out.", "The hull is built from a list of measured and predicted phases of these elements, in the same method. Most of those were relaxed by a learned potential and then loosely by DFT, which in a few left the potential's cell as it was.", "The formation energy is relative to grey Sn and orthorhombic S₈.", "The gap in r²SCAN is typically 20 to 30% too narrow, by our tests."], "structure": {"origin_choice": 2, "cell": {"a": 10.44}, "sites": [["Sn", "16c", 0, 0, 0], ["S", "32e", 0.2469, 0.2469, 0.2469]], "relaxed_in": "r²SCAN", "before_relaxation": {"source": "a calculated one from the Materials Project", "space_group": "Fd-3m", "origin_choice": 2, "cell": {"a": 10.432}, "sites": [["Sn", "16c", 0, 0, 0], ["S", "32e", 0.247, 0.247, 0.247]]}}, "values": {"formation_energy_eV_per_atom": -0.488, "energy_above_hull_meV_per_atom": 0, "cohesive_energy_eV_per_atom": 3.54, "band_gap_eV": 1.53, "gap_is_direct": false, "least_direct_gap_eV": 1.61, "density_g_per_cm3": 4.27, "volume_Å3_per_atom": 23.71, "magnetic_order": "none", "formation_energy_with_spin_orbit_eV_per_atom": -0.483, "band_gap_with_spin_orbit_eV": 1.53, "least_direct_gap_with_spin_orbit_eV": 1.6, "dimensions_of_bonding": 3, "is_polar": false, "nearest_neighbours_Å": {"Sn–S": 2.58}, "neighbours": {"Sn": "6 S at 2.58 Å [SnS₆ octahedron]", "S": "3 Sn at 2.58 Å"}, "shortest_distances_of_other_pairs_Å": {"Sn–Sn": 3.69}, "lowest_mixture_of_other_formulas": [{"formula": "Sn2S3", "space_group": "Pnma", "share_of_atoms": 0.833, "formation_energy_eV_per_atom": -0.491, "structure_is_from": "the Materials Project"}, {"formula": "S", "share_of_atoms": 0.167}], "energy_above_that_mixture_meV_per_atom": -79}, "measured": ["Measured on SnS2 (P-3m1): band gap 2.1 eV (n-type).", "Measured on SnS2 (berndtite, P-3m1): band gap 2.1 eV.", "Measured on SnS2 (P-3m1): cohesive energy 3.49 eV per atom (heats of formation).", "Measured on SnS2 (hexagonal, P-3m1): density 4.5 g/cm³.", "Measured on SnS2 (α): density 4.5 g/cm³.", "Measured on SnS2 (P-3m1): density 4.5 g/cm³ (288 to 298 K).", "Measured on SnS2 (P-3m1): formation enthalpy -153.6 kJ/mol, or -0.5307 eV/atom (298 K).", "Measured on SnS2 (berndtite, P-3m1): formation enthalpy -40 kcal/mol.", "Measured on SnS2 (hexagonal, P-3m1): formation enthalpy -153.6 kJ/mol (298.15 K).", "Measured on SnS2 (P-3m1): smallest direct gap 2.88 eV (optical measurement).", "Measured on SnS2 (CdI2 type (C6), P-3m1): smallest direct gap 2.88 eV (direct transition, optical absorption).", "Measured on SnS2 (CdI2 type, P-3m1): smallest direct gap 2.88 eV (single crystal, forbidden direct transitions, optical absorption)."], "repeats": [{"of": "relaxation and ground state", "report": ["VASP relaxed SnS₂ again in r²SCAN, from our DFT code's structure but with its own starting spins, with VASP's own PAW files and energies of the elements. Our DFT code's values are in brackets.", "It has space group Fd-3m, with a = 10.438 Å (10.440 Å), and no atom shifted by more than 0.001 Å within the cell.", "Formation energy: −0.489 eV per atom (−0.488).", "Volume: 23.70 Å³ per atom (23.71).", "Gap: 1.53 eV (1.53)."], "run_times": {"this_calculation": ["The learned potential PET-OMat, finite-difference Hessian to precondition DFT's relaxation (12 atoms): 10 s on 4 vCPUs (AMD EPYC)."]}}], "notes_on_the_results": {"notes": ["Through its 6 S, Sn shares edges with 6 Sn.", "Another structure of this formula, a measured one (COD 7038079) in space group P-3m1, lies 4 meV per atom below the crystal, which counts as a tie, and its volume is about 3% larger.", "The relaxed crystal is itself among the listed phases, one from the Materials Project, and the Materials Project or the COD lists a sample in its space group.", "No moments survive from a start with parallel spins.", "The band gap is indirect, from a point near k = (0.67, 0.67, 0) to Γ. The least direct gap lies at Γ. Here k is in the reciprocal axes of the conventional cell."]}, "run_times": {"relaxation_and_ground_state": ["Our DFT code, r²SCAN single point, 3 runs (12 atoms): from 5 s (3×3×3 k-mesh) to 14 s (5×5×5 k-mesh) on 4 vCPUs, summing to 30 s.", "Our DFT code, r²SCAN relaxation (12 atoms, 3×3×3 k-mesh, 5 steps): 6 s on 4 vCPUs (AMD EPYC 9R45).", "Our DFT code, r²SCAN single point with band energies, 2 runs (12 atoms, 3×3×3 k-mesh): 5 s (bands at 21 k-points) and 8 s (bands at 9 k-points) on 4 vCPUs.", "Our DFT code, r²SCAN+SOC single point with band energies (12 atoms, 3×3×3 k-mesh, bands at 9 k-points): 19 s on 4 vCPUs (Intel Xeon Platinum 8259CL).", "Together these used 4.5 vCPU-minutes."]}}